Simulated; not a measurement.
{"title": "HF breaking the Si–O back bond of (*O)₂Si(CH₃)₂, with a second HF as the proton's relay, on amorphous SiO₂ with 4.1 Si–CH₃ per nm², at site 2", "sort": "cleavage of a back bond", "process": "chemical etching, by neutral molecules or atoms in a vacuum, with no ions, light or solvent", "equation": "(*O)₂Si(CH₃)₂ + HF(g) + HF(g) → (*O)SiF(CH₃)₂ + *OH + HF(g)", "notation": "A star marks an atom that is bound to the rest of the solid, a dot a dangling bond, and (g) one molecule or atom in the gas.", "surface": "amorphous SiO₂ with 4.1 Si–CH₃ per nm². The values are those of this slab's site 2 alone, and a glass's other sites can differ widely, even with the same formula.", "molecules": ["HF, hydrogen fluoride"], "series": [{"series": "A molecule breaks one of a surface atom's bonds (the etchant: HF; the surface: amorphous SiO₂ with 4.1 Si–CH₃ per nm²; the site: 2; the bond: to *O (a back bond); the atom's end groups: (CH₃)₂; the atom's bonds to the solid: 2)", "what_changes": "the proton's relay", "here": "HF"}], "method": {"slab": "The slab was cut from a glass that the learned potential PET-MAD-S 1.6 quenched from the melt, and that r²SCAN+rVV10 relaxed to zero stress. Its lower part is held, and the cut bonds there are capped with H or OH. That potential chose which silanols to condense, and annealed the top, and r²SCAN+rVV10 then chose among several forms. CH₃ took the place of every silanol's OH, and one Si bears two. For this record DFT relaxed all but the 34 held atoms of the slab's 113 (Si₂₉C₆H₂₄O₅₄), in a periodic cell of 12.05 by 12.04 Å at 91° (1.45 nm²) that is 25 Å high. The cell's sides and the held atoms' places were set beforehand, with our DFT code, another plane-wave PAW code.", "dft": "Plane-wave PAW DFT in VASP 6.6.1, with a cutoff of 500 eV, the Γ point alone, Gaussian smearing of 0.01 eV and a dipole correction. Each gas is one molecule in a box, at the same cutoff. The PAW datasets are VASP's C_GW_new, F_GW_new, H_GW, O_GW_new and Si, whose projectors are applied in real space on slabs. Structures were converged on r²SCAN+rVV10's own forces, to 0.03 eV/Å unless a doubt says otherwise, by our optimiser, in which a learned potential only chooses the next point. Each energy is then a single point from a fresh start, with its total moment held at a whole number. Where a closed shell on a slab had orbitals that polarise easily, or a narrow gap, a start with opposed moments was tried too, and a triplet if that won, if the gap was narrow or, in r²SCAN+rVV10, if one atom had filled and empty levels close together. A molecule with a small gap was tried at other total moments. Other methods began from r²SCAN+rVV10's moments, and on a slab kept an open shell's total. The lowest state is given, and that search can miss a lower one. The values in HSE06-D3(BJ), rev-vdW-DF2 and RPBE are such single points on r²SCAN+rVV10's structures, and not those methods' own minima or saddles. RPBE has no dispersion term, so can put a state that dispersion binds, as it does a large adsorbed molecule, far too high. Short launches in RPBE start each run, seed its spins, and print the charges of r²SCAN+rVV10's orbitals, which they then hold still. Their energies and forces, of which VASP can warn, aren't used. HSE06's exact exchange is on VASP's coarser grid (PRECFOCK = Fast), which by an estimate puts about 1% of such cases off by 0.02 to 0.05 eV, or over 10% of a small value.", "search": "Paths were searched with the potential PET-MAD (PET-MAD-S 1.6, learned from r²SCAN without spin), with D3(BJ) added. From 2 choices of reacting atoms it relaxed 179 poses with the bonds half made, tried to climb from 26 of them to saddles, and drove the bonds from 16 other starts, and found 23 paths, repeats included. 5 of the lowest paths were then tried in DFT. The record gives one that runs downhill from the gas if there is one, and otherwise the lowest, preferring those without side reactions. Each saddle has a negative curvature in DFT, and was followed down on both sides. A lower path, or another reaction altogether, may exist. Any barrier between the gas and the path's start wasn't searched for in DFT. Beside those counts, a second search from 40 new starts, with another learned potential, offered DFT two further paths. The lowest product was also sought by a second search, from new starts. Adsorbed forms were then sought again, by 234 relaxations on PET-MAD, this time also keeping those in which a proton passes to a base. DFT relaxed none of the new forms.", "clusters": "A value “on a cluster” is the slab's in HSE06-D3(BJ), plus the named method's less HSE06-D3(BJ)'s on C2H12F2O2Si2, which is cut from each structure around the reacting atoms, with H on its 4 cut bonds. A gas is its own cluster. Those runs are PySCF's, all-electron and scalar-relativistic (X2C), with density fitting and no counterpoise correction. The functionals are in x2c-TZVPPall with added diffuse functions, and the VV10 and rVV10 terms are evaluated on densities that were converged without them. CCSD(T) is on restricted Hartree–Fock orbitals in x2c-TZVPPall, with a frozen core, and without the empty natural orbitals that MP2 and HSE06 hardly fill. MP2 adds those orbitals and the step to x2c-QZVPPall with diffuse functions, without extrapolating. Whatever the cluster leaves out, such as most of a molecule's binding by dispersion, stays the hybrid's. As a test of the cut, the change from r²SCAN+rVV10 to HSE06-D3(BJ) in the barrier differs by 0.02 eV between cluster and slab, or 2% of that value. In six steps of deposition, ωB97M-V's values on a cluster lay a mean 0.07 eV (6%) from its values on the whole slab in our DFT code, mostly binding more, and 0.19 eV (25%) for one adsorption.", "zero_point_terms": "They are harmonic, from the vibrations of 16 atoms at and around the reacting bonds, with all the others held. DFT's are from central differences of 0.03 Å, which soften the turning of an X–H, so that a free H₂'s or HF's reads up to about 200i cm⁻¹. "}, "known_errors": ["Where 17 saddles from the same search were set against experiments, mostly for small molecules on silicon and metals, r²SCAN+rVV10's energy from the gas was off by 0.38 eV on average (70% of their mean size), and too low in 16. Against seven measured activation energies of eliminations from silanes, halodisilanes and germanes in the gas, r²SCAN+rVV10 with zero-point terms was off by 0.18 eV on average (8%), and missed our mark on the changes between like reactions (0.28 eV off, or about 100% of their mean size). On those molecules ωB97M-V (7%) and CCSD(T) (5%) met our marks. The highest step of one atom's removal didn't predict the measured activation energies of eight whole etches of Si and SiO₂, and missed our mark. Three of those, all by halogens or their atoms, had a stage for which no path to a stable product was found, and the other five were off by 0.8 eV on average (about 80%). These checks, and any counts of repeated searches, are from calculations in our DFT code, another code. The quickest 26 of 28 steps that were searched afresh in both codes had the same sort of outcome, though in one a search found only a part of the path. Their r²SCAN+rVV10 barriers and other energies differed by a mean 0.018 eV (under 2%), and by at most 0.05 eV but for two reaction energies (0.13 and 0.28 eV), whose searches probably found different products. The other 2 weren't compared.", "In a random 44 steps with a whole barrier, a harder search from another seed moved that by a mean 0.04 eV (3%), and lowered no highest saddle by over 0.05 eV, but in two it found only a barrier 0.3 or 0.5 eV (5 or 48%) higher. Of eight with a partial or stray path, it lowered one by 1.05 eV (75% of those barriers' mean). Of 11 with no barrier, it gave a saddle in one. ", "Energies are electronic ones, extrapolated to no smearing, with no zero-point, thermal or entropy terms and no spin–orbit coupling. They hold for this slab and coverage, and the slab's size wasn't varied for this case.", "A lower adsorbed form may still lie nearby. "], "doubts": ["This is one patch of 1.5 nm² of one glass, whose sites differ from each other and from other patches'. It has strained small rings, and hollows about 5 Å deep. Its CH₃ are crowded, so taking one off can also release strain."], "reacting_bonds": {"mechanism_searched": "The reacting Si atom gains F, and the O atom from which it parts gains H. The proton goes by way of a second HF, which takes it and gives up one of its own.", "site_and_mechanism": "by a relay", "bonds_to_form": ["Si72–F114", "F116–H115", "O70–H117"], "bonds_to_break": ["F114–H115", "F116–H117", "Si72–O70"]}, "outcome": "Two saddles were found on the path.", "values": [{"quantity": "barrier", "definition": "The energy of saddle 2 less that of the path's start. It's the path's largest rise from a minimum to a later saddle. Each method takes its own largest such value, among the sound states that it calculated, so in CCSD(T) on a cluster, HSE06-D3(BJ), RPBE and ωB97M-V on a cluster it's from the path's start to saddle 1.", "eV": {"r²SCAN+rVV10": 1.02, "CCSD(T) on a cluster": 1.2, "HSE06-D3(BJ)": 1.14, "rev-vdW-DF2": 0.98, "RPBE": 1.29, "ωB97M-V on a cluster": 1.08}, "agreement": "The slab's 3 methods with dispersion span 0.16 eV, or 16% of r²SCAN+rVV10's value.", "zero_point_term_to_add_eV": {"r²SCAN+rVV10": 0.03}}, {"quantity": "saddle's energy from the gas", "definition": "The energy of saddle 2 less that of the reactants apart. It's negative where the saddle lies below the gas's level. Each method takes its own largest such value, among the sound states that it calculated, so in CCSD(T) on a cluster, HSE06-D3(BJ), RPBE and ωB97M-V on a cluster it's from the reactants apart to saddle 1.", "eV": {"r²SCAN+rVV10": 0.06, "CCSD(T) on a cluster": 0.45, "HSE06-D3(BJ)": 0.3, "rev-vdW-DF2": 0.11, "RPBE": 0.88, "ωB97M-V on a cluster": 0.25}, "agreement": "The slab's 3 methods with dispersion agree on the sign, and span 0.24 eV. RPBE, without dispersion, has the same sign as r²SCAN+rVV10.", "zero_point_term_to_add_eV": {"r²SCAN+rVV10": 0.19}}, {"quantity": "reverse barrier", "definition": "The energy of saddle 2 less that of the path's end. It's the largest such rise on the way back from the path's end. Each method takes its own largest such value, among the sound states that it calculated, so in CCSD(T) on a cluster, HSE06-D3(BJ), RPBE and ωB97M-V on a cluster it's from the path's end to saddle 1.", "eV": {"r²SCAN+rVV10": 1.01, "CCSD(T) on a cluster": 1.19, "HSE06-D3(BJ)": 1.08, "rev-vdW-DF2": 0.94, "RPBE": 1.21, "ωB97M-V on a cluster": 1.07}, "agreement": "The slab's 3 methods with dispersion span 0.14 eV, or 14% of r²SCAN+rVV10's value.", "zero_point_term_to_add_eV": {"r²SCAN+rVV10": 0.04}}, {"quantity": "largest rise", "definition": "Each method's own largest rise from one state to a later one, between the reactants and the products, among the states that it calculated. In r²SCAN+rVV10 it's from the path's start to saddle 2.", "eV": {"r²SCAN+rVV10": 1.02, "CCSD(T) on a cluster": 1.2, "HSE06-D3(BJ)": 1.14, "rev-vdW-DF2": 0.98, "RPBE": 1.29, "ωB97M-V on a cluster": 1.08}, "agreement": "The slab's 3 methods with dispersion span 0.16 eV, or 16% of r²SCAN+rVV10's value.", "zero_point_term_to_add_eV": {"r²SCAN+rVV10": 0.03}}, {"quantity": "adsorption energy", "definition": "The energy of the path's start less that of the reactants apart. It's negative where the gas binds, before it reacts. Only places near the reacting sites were searched.", "eV": {"r²SCAN+rVV10": -0.96, "CCSD(T) on a cluster": -0.76, "HSE06-D3(BJ)": -0.84, "rev-vdW-DF2": -0.88, "RPBE": -0.41, "ωB97M-V on a cluster": -0.83}, "agreement": "The slab's 3 methods with dispersion agree on the sign, and span 0.12 eV, or 12% of r²SCAN+rVV10's value. RPBE, without dispersion, has the same sign as r²SCAN+rVV10.", "zero_point_term_to_add_eV": {"r²SCAN+rVV10": 0.16}}, {"quantity": "reaction energy", "definition": "The energy of the products apart less that of the reactants apart. It's negative where the step releases energy. The surface after was relaxed from this path's end, and may not be in its lowest form.", "eV": {"r²SCAN+rVV10": -0.71, "CCSD(T) on a cluster": -0.61, "HSE06-D3(BJ)": -0.62, "rev-vdW-DF2": -0.69, "RPBE": -0.46, "ωB97M-V on a cluster": -0.64}, "agreement": "The slab's 3 methods with dispersion agree on the sign, and span 0.09 eV, or 13% of r²SCAN+rVV10's value. RPBE, without dispersion, has the same sign as r²SCAN+rVV10.", "zero_point_term_to_add_eV": {"r²SCAN+rVV10": 0.06}}, {"quantity": "reaction energy to the lowest product found", "definition": "The same equation's energy, to the lowest product of a separate search over sites and conformers, which a learned potential proposed and DFT relaxed. No path to that product was calculated. This case's series take this value. Its route or site: by a relay. In it O60 is bonded to H117 and Si46; Si72 is bonded to F114, O70, C110 and C98; F114 is bonded to Si72; H117 is bonded to O60.", "eV": {"r²SCAN+rVV10": -1.26, "HSE06-D3(BJ)": -1.21, "rev-vdW-DF2": -1.27, "RPBE": -1.55}, "agreement": "The slab's 3 methods with dispersion agree on the sign, and span 0.06 eV, or 5% of r²SCAN+rVV10's value. RPBE, without dispersion, has the same sign as r²SCAN+rVV10."}, {"quantity": "reaction energy before anything leaves", "definition": "The energy of the path's end less that of the reactants apart.", "eV": {"r²SCAN+rVV10": -0.95, "CCSD(T) on a cluster": -0.74, "HSE06-D3(BJ)": -0.78, "rev-vdW-DF2": -0.83, "RPBE": -0.33, "ωB97M-V on a cluster": -0.82}, "agreement": "The slab's 3 methods with dispersion agree on the sign, and span 0.17 eV, or 18% of r²SCAN+rVV10's value. RPBE, without dispersion, has the same sign as r²SCAN+rVV10.", "zero_point_term_to_add_eV": {"r²SCAN+rVV10": 0.15}}, {"quantity": "desorption energy of what leaves", "definition": "The energy of the products apart less that of the path's end. It includes the surface's relaxation afterwards, and no barrier to it was searched for. In r²SCAN+rVV10 its surface after the step lies 0.55 eV above the lowest product found, so a better way to the gas may need up to that much less.", "eV": {"r²SCAN+rVV10": 0.24, "CCSD(T) on a cluster": 0.14, "HSE06-D3(BJ)": 0.16, "rev-vdW-DF2": 0.14, "RPBE": -0.13, "ωB97M-V on a cluster": 0.18}, "agreement": "The slab's 3 methods with dispersion agree on the sign, and span 0.10 eV, or 42% of r²SCAN+rVV10's value. RPBE, without dispersion, has the opposite sign to r²SCAN+rVV10.", "zero_point_term_to_add_eV": {"r²SCAN+rVV10": -0.09}}], "rate_constants": {"about": "log₁₀ of rates in s⁻¹ over one saddle at one site, by harmonic transition-state theory. Each takes its method's energies, and r²SCAN+rVV10's quantum vibrations of the atoms that the zero-point terms cover, with those under 50 cm⁻¹ raised to that. The spread is that of the methods with dispersion. It isn't the whole error, since tunnelling, other paths, anharmonic motion and the other atoms' entropy are left out. None is given where a barrier is too low for the theory, or from a molecule that the method binds by under 3kT. They haven't been checked against measurements, and aren't rates of growth or etching.", "tables": [{"of": "From the path's start over saddle 2. The molecule can desorb instead, so this doesn't rank gases by how readily they react. In CCSD(T) on a cluster, RPBE and ωB97M-V on a cluster another of the path's rises is larger, so there the step can be slower than this.", "rates": [{"celsius": 25, "log10_per_second": {"r²SCAN+rVV10": -6.2, "CCSD(T) on a cluster": -8.3, "HSE06-D3(BJ)": -8.0, "rev-vdW-DF2": -5.6, "RPBE": -9.9, "ωB97M-V on a cluster": -6.6}, "spread_in_decades": 2.7}, {"celsius": 250, "log10_per_second": {"r²SCAN+rVV10": 1.3, "CCSD(T) on a cluster": 0.1, "HSE06-D3(BJ)": 0.3, "rev-vdW-DF2": 1.6, "RPBE": -0.8, "ωB97M-V on a cluster": 1.0}, "spread_in_decades": 1.5}, {"celsius": 600, "log10_per_second": {"r²SCAN+rVV10": 5.2, "CCSD(T) on a cluster": 4.5, "HSE06-D3(BJ)": 4.6, "rev-vdW-DF2": 5.4, "RPBE": 4.0, "ωB97M-V on a cluster": 5.1}, "spread_in_decades": 0.9}]}, {"of": "Backwards from the path's end over saddle 2. The molecule can desorb instead, so this doesn't rank gases by how readily they react. In ωB97M-V on a cluster another of the path's rises is larger, so there the step can be slower than this.", "rates": [{"celsius": 25, "log10_per_second": {"r²SCAN+rVV10": -6.2, "CCSD(T) on a cluster": null, "HSE06-D3(BJ)": null, "rev-vdW-DF2": null, "RPBE": null, "ωB97M-V on a cluster": -6.5}}, {"celsius": 250, "log10_per_second": {"r²SCAN+rVV10": 1.2, "CCSD(T) on a cluster": null, "HSE06-D3(BJ)": null, "rev-vdW-DF2": null, "RPBE": null, "ωB97M-V on a cluster": null}}]}]}, "states": {"about": "All of these are r²SCAN+rVV10's, unless a key names another method. An atom's number is its place in the cell, and a bonded neighbour is any atom within about 1.3 times the sum of the covalent radii, which at a saddle can be a mere contact. Energies count from the surface before the step, with any arriving gas far away. An imaginary wavenumber is from DFT's curvature along a direction that the optimiser's model gave, so its size is roughly a lower limit. Stiff vibrations are the harmonic ones above 1300 cm⁻¹, of the atoms around the reacting bonds alone. A slab's gap and edges are those of the whole thin slab at its k-points, surface states and underside included, so they aren't the material's own. Where a molecule has no bound empty level, its LUMO is a state of its box. The dipole is the whole cell's, and is positive where its positive end is on top. Bader's charges are from VASP's smooth valence density, in basins that critic2 found, and in tests lay up to 0.23 e from those of our DFT code (about 6% of Si's, and 10% of H's). ", "in_order": [{"state": "the surface before the step", "is": "a minimum", "lengths_Å": {"Si72–O70": 1.65}, "bonded_neighbours_Å": {"O70": "Si79 1.62, Si72 1.65", "Si72": "O60 1.64, O70 1.65, C98 1.84, C110 1.85"}, "bader_charges_e": {"O70": -1.63, "Si72": 3.02}, "gap_eV": {"r²SCAN+rVV10": 6.14, "HSE06-D3(BJ)": 6.96}, "band_edges_from_the_vacuum_eV": {"r²SCAN+rVV10": {"highest_filled": -7.25, "lowest_empty": -1.11}, "HSE06-D3(BJ)": {"highest_filled": -7.94, "lowest_empty": -0.98}}, "dipole_e_Å": 0.11, "angles_deg": {"Si72–O70–Si79": 124}}, {"state": "the first arriving gas", "is": "a molecule of HF", "lengths_Å": {"F114–H115": 0.92}, "stiff_vibrations_per_cm": [4055], "bonded_neighbours_Å": {"F114": "H115 0.92", "H115": "F114 0.92"}, "bader_charges_e": {"F114": -0.77, "H115": 0.77}, "homo_lumo_gap_eV": {"r²SCAN+rVV10": 9.72, "HSE06-D3(BJ)": 10.73}}, {"state": "the second arriving gas", "is": "a molecule of HF", "lengths_Å": {"F116–H117": 0.92}, "stiff_vibrations_per_cm": [4055], "bonded_neighbours_Å": {"F116": "H117 0.92", "H117": "F116 0.92"}, "bader_charges_e": {"F116": -0.77, "H117": 0.77}, "homo_lumo_gap_eV": {"r²SCAN+rVV10": 9.72, "HSE06-D3(BJ)": 10.73}}, {"state": "the path's start", "is": "a minimum", "energy_eV": -0.96, "lengths_Å": {"Si72–F114": 3.59, "F116–H115": 1.63, "O70–H117": 1.58, "F114–H115": 0.95, "F116–H117": 0.97, "Si72–O70": 1.69}, "bonded_neighbours_Å": {"O70": "Si79 1.65, Si72 1.69", "Si72": "O60 1.64, O70 1.69, C98 1.84, C110 1.84", "F114": "H115 0.95", "H115": "F114 0.95", "F116": "H117 0.97", "H117": "F116 0.97"}, "bader_charges_e": {"O70": -1.61, "Si72": 3.01, "F114": -0.84, "H115": 0.81, "F116": -0.8, "H117": 0.77, "sum over the atoms from the gas": -0.06}, "gap_eV": {"r²SCAN+rVV10": 6.33, "HSE06-D3(BJ)": 7.2}, "dipole_e_Å": -0.33}, {"state": "saddle 1", "is": "a saddle", "energy_eV": 0.06, "lengths_Å": {"Si72–F114": 1.96, "F116–H115": 1.02, "O70–H117": 1.02, "F114–H115": 1.33, "F116–H117": 1.54, "Si72–O70": 1.85}, "angles_deg": {"H115–F114–Si72": 110, "O70–Si72–F114": 79, "F114–H115–F116": 159, "H117–F116–H115": 82, "F116–H117–O70": 155, "Si72–O70–H117": 110}, "bonded_neighbours_Å": {"O70": "H117 1.02, Si79 1.71, Si72 1.85", "Si72": "O60 1.70, O70 1.85, C98 1.85, C110 1.86, F114 1.96", "F114": "Si72 1.96", "H115": "F116 1.02", "F116": "H115 1.02", "H117": "O70 1.02"}, "bader_charges_e": {"O70": -1.55, "Si72": 2.99, "F114": -0.84, "H115": 0.77, "F116": -0.8, "H117": 0.71}, "gap_eV": {"r²SCAN+rVV10": 5.99, "HSE06-D3(BJ)": 6.9}, "dipole_e_Å": -0.14}, {"state": "intermediate 1", "is": "a minimum", "energy_eV": 0.06, "lengths_Å": {"Si72–F114": 1.86, "F116–H115": 0.99, "O70–H117": 1.0, "F114–H115": 1.42, "F116–H117": 1.62, "Si72–O70": 1.9}}, {"state": "saddle 2", "is": "a saddle", "energy_eV": 0.06, "lengths_Å": {"Si72–F114": 1.77, "F116–H115": 0.96, "O70–H117": 0.99, "F114–H115": 1.51, "F116–H117": 1.74, "Si72–O70": 2.03}, "angles_deg": {"H115–F114–Si72": 126, "O70–Si72–F114": 77, "F114–H115–F116": 156, "H117–F116–H115": 80, "F116–H117–O70": 152, "Si72–O70–H117": 111}, "bonded_neighbours_Å": {"O70": "H117 0.99, Si79 1.69, Si72 2.03", "Si72": "O60 1.69, O70 2.03, F114 1.77, C98 1.85, C110 1.87", "F114": "Si72 1.77", "H115": "F116 0.96", "F116": "H115 0.96", "H117": "O70 0.99"}, "bader_charges_e": {"O70": -1.51, "Si72": 3.01, "F114": -0.86, "H115": 0.79, "F116": -0.81, "H117": 0.69}, "gap_eV": {"r²SCAN+rVV10": 5.77, "HSE06-D3(BJ)": 6.67}, "dipole_e_Å": -0.06}, {"state": "the path's end", "is": "a minimum", "energy_eV": -0.95, "lengths_Å": {"Si72–F114": 1.65, "F116–H115": 0.94, "O70–H117": 0.97, "F114–H115": 1.67, "F116–H117": 1.94, "Si72–O70": 3.33}, "bonded_neighbours_Å": {"O70": "H117 0.97, Si79 1.62", "Si72": "O60 1.64, F114 1.65, C98 1.83, C110 1.84", "F114": "Si72 1.65", "H115": "F116 0.94", "F116": "H115 0.94", "H117": "O70 0.97"}, "bader_charges_e": {"O70": -1.48, "Si72": 3.01, "F114": -0.86, "H115": 0.78, "F116": -0.79, "H117": 0.68}, "gap_eV": {"r²SCAN+rVV10": 6.27, "HSE06-D3(BJ)": 7.15}, "dipole_e_Å": -0.03}, {"state": "the surface after the step", "is": "a minimum", "lengths_Å": {"Si72–F114": 1.62, "O70–H117": 0.97, "Si72–O70": 3.71}, "bonded_neighbours_Å": {"O70": "H117 0.97, Si79 1.62", "Si72": "F114 1.62, O60 1.67, C98 1.84, C110 1.85", "F114": "Si72 1.62", "H117": "O70 0.97"}, "bader_charges_e": {"O70": -1.5, "Si72": 3.0, "F114": -0.86, "H117": 0.69}, "gap_eV": {"r²SCAN+rVV10": 6.05, "HSE06-D3(BJ)": 6.91}, "band_edges_from_the_vacuum_eV": {"r²SCAN+rVV10": {"highest_filled": -7.33, "lowest_empty": -1.29}, "HSE06-D3(BJ)": {"highest_filled": -8.02, "lowest_empty": -1.11}}, "dipole_e_Å": -0.03}, {"state": "the leaving gas", "is": "a molecule of HF", "lengths_Å": {"F116–H115": 0.92}, "stiff_vibrations_per_cm": [4046], "bonded_neighbours_Å": {"H115": "F116 0.92", "F116": "H115 0.92"}, "bader_charges_e": {"H115": 0.76, "F116": -0.76}, "homo_lumo_gap_eV": {"r²SCAN+rVV10": 9.72, "HSE06-D3(BJ)": 10.72}}]}, "structures": {"about": "Positions in Å of the reacting groups and the atoms that hold them, with the vacuum along +z. The minima and saddles are r²SCAN+rVV10's. The slab is periodic in its plane, so two bonded atoms may be printed a cell apart.", "the path's start": "O60 8.10 6.00 13.07; O70 9.74 6.95 15.03; Si72 8.56 5.82 14.63; Si79 11.36 6.61 14.99; C98 9.49 4.24 14.77; C110 7.09 6.12 15.70; F114 9.35 5.98 18.12; H115 9.26 6.89 17.90; F116 9.17 8.30 17.09; H117 9.38 7.92 16.22", "saddle 1": "O60 8.15 6.02 13.11; O70 9.67 7.13 14.87; Si72 8.35 5.83 14.79; Si79 11.31 6.65 14.93; C98 9.38 4.29 14.71; C110 6.59 6.17 15.29; F114 8.68 5.89 16.72; H115 8.82 7.15 17.11; F116 9.05 8.14 17.07; H117 9.48 7.77 15.64", "saddle 2": "O60 8.14 6.04 13.11; O70 9.68 7.15 14.81; Si72 8.19 5.77 14.78; Si79 11.29 6.65 14.93; C98 9.32 4.31 14.77; C110 6.33 5.79 15.01; F114 8.34 6.13 16.51; H115 8.71 7.47 17.09; F116 9.11 8.35 17.11; H117 9.51 7.85 15.49", "the path's end": "O60 7.68 5.93 13.10; O70 9.74 7.39 14.69; Si72 6.86 5.73 14.51; Si79 11.18 6.67 14.84; C98 7.98 5.06 15.79; C110 5.16 5.05 14.26; F114 6.54 7.20 15.18; H115 7.49 7.79 16.41; F116 8.21 8.02 16.98; H117 9.42 7.87 15.47"}, "run_times": ["search for the lowest product with the learned potential PET-MAD and D3(BJ), 2 runs (115 to 117 atoms): 543 to 775 s each on 16 vCPUs (AMD EPYC, Intel Xeon).", "search for the step's paths with the learned potential PET-MAD and D3(BJ) (117 atoms): 4,882 s on 16 vCPUs (AMD EPYC).", "starts for a second search with the learned potential PET-MAD and D3(BJ) (117 atoms): 511 s on 8 vCPUs (AMD EPYC).", "searches for saddles and their ends with a learned potential, and not DFT (117 atoms): 71 s on one shared H100.", "single points on a second search's paths with the learned potential PET-MAD and D3(BJ) (117 atoms): 364 s on 4 vCPUs (AMD EPYC).", "first guesses at the step's saddles with the learned potential PET-MAD and D3(BJ) (115 atoms): 436 s on 16 vCPUs (AMD EPYC).", "relaxations with a learned potential, and not DFT (115 atoms): 49 s on one shared H100.", "checks of the proposed structures with the learned potential PET-MAD and D3(BJ) (115 atoms): 27 s on 8 vCPUs (AMD EPYC).", "search for adsorbed complexes with the learned potential PET-MAD and D3(BJ), 2 runs (117 atoms): 747 to 1,028 s each on 16 vCPUs (AMD EPYC, Intel Xeon).", "single points of a molecule or a capped cluster in HSE06-D3(BJ), ωB97M-V, r²SCAN+rVV10, in a triple-zeta basis, in PySCF, 8 runs (2 to 20 atoms): 10 to 212 s each on 8 vCPUs (AMD EPYC, Intel Xeon).", "CCSD(T) of a molecule or a capped cluster in a triple-zeta basis, with MP2 in a quadruple-zeta one, in PySCF, 3 runs (2 to 16 atoms): 5 to 217 s each on 8 vCPUs (AMD EPYC).", "CCSD(T) of a molecule or a capped cluster in a triple-zeta basis, with MP2 in a quadruple-zeta one, in PySCF, 5 runs (18 to 20 atoms): 255 to 760 s each on 16 vCPUs (AMD EPYC)."]}